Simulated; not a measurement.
{"formula": "Pd4Cu3Ga", "space_group": "I4/mmm", "property": "plasma frequency and Fermi velocity", "method": {"name": "r²SCAN", "program": "The DFT code and BoltzTraP2 26.3.1", "known_error": "In our tests on 28 metals, its plasma frequencies missed the measured ones by 13% in the median and were mostly too high, most of all in the magnets Fe and FeSn, at 1.7 and 2.6 times the measured."}, "notes": ["BoltzTraP2 interpolated the bands from 180 irreducible k-points. The sums over the Fermi surface are at 300 K, without spin–orbit coupling. The plasma frequency is Drude's, unscreened. All electrons are taken to have one mean free path λ, which isn't calculated. Correlations that make electrons heavier are left out."], "structure": {"cell": {"a": 4.244, "c": 11.902}, "sites": [["Pd", "8g", 0, 0.5, 0.1242], ["Cu", "2a", 0, 0, 0], ["Cu", "4e", 0, 0, 0.2481], ["Ga", "2b", 0, 0, 0.5]], "relaxed_in": "r²SCAN", "starting_structure": "a calculated one from the Alexandria database"}, "values": {"plasma_frequency_eV": 5.23, "rms_fermi_velocity_1e5_m_per_s": 7.47, "resistivity_times_mean_free_path_1e-16_ohm_m2": 14.9, "lowest_plasma_frequency_eV": 5.22, "highest_plasma_frequency_eV": 5.24, "resistivity_times_mean_free_path_along_best_axis_1e-16_ohm_m2": 14.3, "resistivity_times_mean_free_path_along_worst_axis_1e-16_ohm_m2": 16.2}, "ground_state": {"method": "r²SCAN", "program": "dft", "energy_above_hull_meV_per_atom": 0, "magnetic_order": "none"}, "notes_on_the_results": {"notes": ["The plasma frequency is 5.24 eV in the ab plane and 5.22 along c, with a root mean square of 5.23. On their own k-mesh, these sums have 0.25 states per eV and atom at the Fermi level.", "The resistivity times λ is 14.3 × 10⁻¹⁶ Ω m² in the ab plane and 16.2 along c, with a harmonic mean of 14.9."]}, "run_times": {"this_property": ["r²SCAN single point with band energies, 2 runs (8 atoms, 400 k-points): 14 s (bands at 87 k-points) and 21 s (bands at 180 k-points) on 4 vCPUs (AMD EPYC).", "r²SCAN single point with band energies (8 atoms, 400 k-points, bands at 320 k-points): 14 s on 16 vCPUs (AMD EPYC).", "BoltzTraP2, band interpolation and Boltzmann transport, 2 runs (8 atoms, 7 bands): 10 s (87 irreducible k-points) and 11 s (180 irreducible k-points) on 4 vCPUs (AMD EPYC).", "Together these used 7.5 vCPU-minutes."]}}